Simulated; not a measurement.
{"formula": "CuSn(BO3)2", "space_group": "P-1", "property": "band gap", "method": {"name": "HSE06, without phonons or spin–orbit coupling, but for the values that name the coupling", "program": "dft", "known_error": "In our tests on nine magnetic oxides of copper, HSE06's gap was always wider than the measured one, by 1.4 eV on average."}, "notes": ["Whether the gap is direct is judged in the zone of the magnetic cell, which is 4 times as large as the crystal's primitive cell and folds its bands.", "Excitations within a partly filled d shell can absorb light far below this gap.", "That is with the moments along c, and is only an estimate, since a magnet's band edges may be other states in the two methods.", "The remaining notes are on the crystal's structure and ground state.", "r²SCAN can choose the wrong magnetic order, or give one to a crystal that really has none."], "caution": "The crystal's structure or ground state is in some doubt; see the notes after the results.", "values": {"band_gap_eV": 4.06, "gap_type": "indirect", "least_direct_gap_eV": 4.1, "band_gap_with_spin_orbit_eV": 4.05, "sizes_of_the_largest_moments_within_atomic_spheres_μB": {"Cu": 0.8}}, "structure": {"cell": {"a": 4.659, "b": 4.695, "c": 5.507, "alpha": 88.97, "beta": 67.45, "gamma": 62.45}, "sites": [["Cu", "1a", 0, 0, 0], ["Sn", "1g", 0, 0.5, 0.5], ["B", "2i", 0.4773, 0.776, 0.2542], ["O", "2i", 0.1989, 0.0621, 0.246], ["O", "2i", 0.2225, 0.2276, 0.7488], ["O", "2i", 0.459, 0.4952, 0.2687]], "relaxed_in": "r²SCAN", "starting_structure": "a calculated one from the Open Quantum Materials Database"}, "ground_state": {"method": "r²SCAN", "program": "dft", "energy_above_hull_meV_per_atom": 47, "band_gap_eV": 1.4, "band_gap_with_spin_orbit_eV": 1.39, "magnetic_order": "antiferromagnetic", "kind_of_order_is_decided_in_this_method": false}, "notes_on_the_results": {"notes": ["The gap with spin–orbit coupling is HSE06's, less the 0.01 eV that the coupling takes from the gap in r²SCAN on this structure.", "The remaining notes are on the crystal's structure and ground state.", "The crystal's relaxation began in space group R-3 with 10 atoms in the primitive cell, and didn't keep that symmetry.", "The magnetic order is undecided, since the lowest states are too close to rank with confidence."]}, "run_times": {"this_property": ["HSE06 single point with band energies (40 atoms, 18 k-points, bands at 6 k-points, spin-polarised): 1.9 min on 16 vCPUs (AMD EPYC)."]}}